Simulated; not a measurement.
{"formula": "YSbTe", "space_group": "I4/mmm", "property": "band gap", "method": {"name": "HSE06, without phonons or spin–orbit coupling, but for the values that name the coupling", "program": "dft", "known_error": "In our tests HSE06 closed several narrow gaps, of up to 0.3 eV, and an optical one of 0.75 eV. A zero can also be false where the real crystal has a lower symmetry."}, "notes": ["The calculation keeps the crystal's symmetry, so it could miss a gap that needs orbitals or charges to order, or atoms to pair."], "caution": "The crystal's structure or ground state is in some doubt; see the notes after the results.", "values": {"band_gap_eV": 0.0, "band_gap_with_spin_orbit_eV": 0.0}, "structure": {"cell": {"a": 4.248, "c": 18.658}, "sites": [["Y", "4e", 0, 0, 0.1393], ["Sb", "4c", 0, 0.5, 0], ["Te", "4e", 0, 0, 0.3113]], "relaxed_in": "r²SCAN+rVV10", "starting_structure": "a calculated one from the Alexandria database"}, "ground_state": {"method": "r²SCAN+rVV10", "program": "dft", "energy_above_hull_meV_per_atom": 24, "band_gap_eV": 0.0, "band_gap_with_spin_orbit_eV": 0.0, "magnetic_order": "none"}, "notes_on_the_results": {"notes": ["The valence and conduction bands overlap, by at least 0.29 eV.", "When HSE06 is made self-consistent with spin–orbit coupling, any gap is still under 0.05 eV.", "The remaining notes are on the crystal's structure and ground state.", "The crystal lies 24 meV per atom above another structure of this formula, one built by analogy with a form of LaSbTe, in space group Pnma."]}, "run_times": {"this_property": ["HSE06 single point with band energies (6 atoms, 147 k-points, bands at 11 k-points): 22 s on 16 vCPUs (AMD EPYC).", "HSE06+SOC single point with band energies (6 atoms, 147 k-points, bands at 2 k-points): 3.0 min on 16 vCPUs (AMD EPYC).", "Together these used 54 vCPU-minutes."]}}